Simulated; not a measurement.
{"formula": "MoMn4Ga", "space_group": "F-43m", "property": "optical response and colour of a metal", "method": {"name": "r²SCAN", "program": "dft", "known_error": "In our tests on 21 metals, its reflectance near 633 nm missed the measured one by 4 percentage points in the median, but by 19 to 28 in copper, TiN and AuAl₂, and in an earlier test by 38 in VN."}, "notes": ["The spectrum is that of independent particles, without local fields or spin–orbit coupling. The free electrons' damping isn't calculated, but taken as 0.1 eV. The transitions between bands are smeared by 0.1 eV, and their lifetimes, which would smooth peaks and dips, are left out.", "A reflectance is a flat surface's at normal incidence, and the colour is that of its mirror reflection in daylight. They and ε are means over polarisations. The film is free-standing and has that mean ε, and the sunlight is AM1.5G. The sphere is far smaller than the wavelength, and a value for a range is a mean over photon energy.", "These are the figures of the magnetic order that is given, and can change much with that order. The plasma energy and colour can be far off if the moments are false. Its magnetic order, with its orbitals, has less symmetry than the structure, and so adds to any difference between polarisations. Domains, or warmth, would average that part out.", "The lowest plasmon is taken as the first energy at which ε₁ rises through zero with an ε₂ under 2, or under 5 if that zero is sharp. The strongest peak of energy loss can lie far higher. Over 8 eV ε₁ often grazes zero, so the plasmon can be many eV wide, and another zero could have counted. Its energy hasn't been tested against measurement.", "The remaining notes are on the crystal's structure and ground state.", "r²SCAN can give a metal moments that are too large, or that the real one lacks, and can choose the wrong order."], "caution": "The crystal's structure or ground state is in some doubt; see the notes after the results.", "structure": {"cell": {"a": 6.763}, "sites": [["Mo", "4a", 0, 0, 0], ["Mn", "16e", 0.6239, 0.6239, 0.6239], ["Ga", "4c", 0.25, 0.25, 0.25]], "relaxed_in": "r²SCAN", "starting_structure": "a calculated one from the Alexandria database"}, "values": {"unscreened_plasma_energy_of_free_electrons_eV": 2.69, "polarisation_of_plasmon_and_onset": "in the direction in which the crystal conducts best", "lowest_plasmon_eV": 17.06, "interband_onset_eV": null, "reflectance_percent": {"450 nm": 58, "550 nm": 62, "633 nm": 65, "650 nm": 64}, "permittivity_at_633_nm": {"ε1": -2.8, "ε2": 37}, "interband_ε2": {"0.5 eV": 94, "0.75 eV": 57, "1 eV": 46, "1.25 eV": 51, "1.5 eV": 43, "2 eV": 36, "3 eV": 21, "5 eV": 11}, "plasmonic_quality_−ε1/ε2_at_633_nm": 0.08, "colour_CIELAB": {"L*": 83, "a*": 0, "b*": 4, "C*": 4}, "sunlight_absorbed_by_an_opaque_piece_percent": 36, "daylight_through_a_10_nm_film_percent": 14, "width_of_hyperbolic_range_eV": null, "absorption_of_a_small_sphere_in_water_um2_per_um3": {"400 to 700 nm": 10, "700 to 1350 nm": 3.0}, "mean_interband_ε2_from_800_to_2500_nm": 55}, "ground_state": {"method": "r²SCAN", "program": "dft", "energy_above_hull_meV_per_atom": 254, "magnetic_order": "antiferromagnetic"}, "notes_on_the_results": {"notes": ["The free electrons' plasma energy is 2.69 eV (2.9 nearly perpendicular to the ac plane, 2.9 at 3° from a and 2.1 along c). The plasmon is given for light polarised in the direction in which the crystal conducts best. That polarisation's ε₁ first rises through zero at 0.86 eV, but with an ε₂ of 50 that is too damped to count as a plasmon. The lowest zero that is sharp, or has little loss, is the plasmon at 17.06 eV.", "For light polarised in the direction in which the crystal conducts best, the ε₂ of the transitions between bands is already over 1 at 0.3 eV, the lowest energy that is looked at, so no onset is given. A clear window, in which it stays under 1 just above the plasmon, is looked for only where the plasmon lies under 5 eV.", "At 633 nm, by axis, ε is −6.4 + 36i along a, −6.4 + 36i along b and 4.4 + 39i along c. Depending on the polarisation, the reflectance runs from 62 to 66%, a contrast of 4 points.", "The absorption of a small sphere of it in water has no strong, clear peak between 0.5 and 5 eV, but rises to 46 μm² per μm³ by 5 eV. The sphere's plasmon needs ε₁ near −3.5 and a small ε₂.", "From 1.62 eV to 2.07 eV, ε₁ is negative for one polarisation and positive for another, and that is the widest of several such stretches. But to count as hyperbolic it has to be larger in size than ε₂ in both, and no such range is 0.05 eV wide. Within that stretch it comes nearest at 1.93 eV, where ε is −5.5 + 37i along a and 5.8 + 39i along c.", "The order of its spins splits polarisations that the structure makes alike, so its contrast between polarisations and any hyperbolic range may owe something to that order, and aren't given as values.", "The remaining notes are on the crystal's structure and ground state.", "In its magnetic order, a distortion strains the crystal by up to 0.7% and shifts atoms by up to 0.04 Å, which is averaged out in the structure that is given."]}, "run_times": {"this_property": ["r²SCAN single point with independent-particle optics (12 atoms, 864 k-points, 189 bands, k·p interpolation between the k-points, spin-polarised): 3.8 min on 16 vCPUs (Intel Xeon)."]}}